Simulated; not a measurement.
{"formula": "Rb3FeSe4", "space_group": "C2", "property": "relaxed structure and formation energy", "method": {"name": "r²SCAN+rVV10", "program": "dft"}, "notes": ["A learned potential took the relaxation's first steps, and DFT finished it. No distortion of lower symmetry was looked for, except any that an order of spins or orbitals brings, so the crystal may be unstable against one.", "The hull is built from a list of measured and predicted phases of these elements, in the same method. Most of those were relaxed by a learned potential and then loosely by DFT, which in a few left the potential's cell as it was.", "In our tests the cohesive energies of 22 transition metals missed by 0.4 eV per atom on average, and a compound carries its elements' errors in proportion.", "A label such as Rb1 counts that element's sites, in the structure's order.", "The formation energy is relative to bcc Rb, ferromagnetic bcc Fe and trigonal Se.", "Our list of phases has no other structure of this formula, so none was compared.", "Its gap is called direct or indirect in the zone of the magnetic cell, which is twice as large as the crystal's primitive cell and folds its bands.", "Without a U, the gap in r²SCAN+rVV10 of a compound with moments on an open d shell can be several times too narrow.", "r²SCAN+rVV10 can choose the wrong magnetic order, or give one to a crystal that really has none."], "structure": {"cell": {"a": 14.042, "b": 6.811, "c": 5.631, "beta": 102.93}, "sites": [["Rb", "2a", 0, 0, 0], ["Rb", "4c", 0.2069, 0.3273, 0.757], ["Fe", "2b", 0, 0.6763, 0.5], ["Se", "4c", 0.0597, 0.4857, 0.1876], ["Se", "4c", 0.146, 0.8405, 0.6525]], "relaxed_in": "r²SCAN+rVV10", "before_relaxation": {"source": "a calculated one from the Alexandria database", "space_group": "Imm2", "cell": {"a": 5.728, "b": 14.325, "c": 7.18}, "sites": [["Rb", "2a", 0, 0, 0], ["Rb", "4d", 0, 0.2892, 0.1477], ["Fe", "2b", 0, 0.5, 0.7968], ["Se", "4c", 0.2186, 0, 0.5406], ["Se", "4d", 0, 0.3606, 0.6272]]}}, "values": {"formation_energy_eV_per_atom": -0.961, "energy_above_hull_meV_per_atom": 67, "cohesive_energy_eV_per_atom": 3.24, "band_gap_eV": 1.01, "gap_is_direct": false, "least_direct_gap_eV": 1.02, "density_g_per_cm3": 3.97, "volume_Å3_per_atom": 32.81, "magnetic_order": "antiferromagnetic", "kind_of_order_is_decided_in_this_method": true, "net_moment_μB_per_formula_unit": 0.0, "dimensions_of_bonding": 3, "is_polar": true, "nearest_neighbours_Å": {"Fe–Se": 2.32, "Se–Se": 2.39, "Rb–Se": 3.32}, "neighbours": {"Rb1": "8 Se at 3.32 to 3.94 Å and 2 Fe at 3.58 Å", "Rb2": "8 Se at 3.42 to 3.97 Å and 1 Fe at 3.78 Å", "Fe": "4 Se (2 at 2.32 and 2 at 2.48 Å) [FeSe₄ tetrahedron, angles 96 to 122°]", "Se1": "1 Se at 2.39 Å, 1 Fe at 2.48 Å (Se–Se–Fe 110°) and 6 Rb at 3.52 to 3.97 Å", "Se2": "1 Fe at 2.32 Å and 6 Rb at 3.32 to 3.94 Å"}, "lowest_mixture_of_other_formulas": [{"formula": "Rb3FeSe3", "space_group": "Cmce", "share_of_atoms": 0.438, "formation_energy_eV_per_atom": -1.125, "structure_is_by_analogy": true}, {"formula": "Rb2Se3", "space_group": "Cmc2_1", "share_of_atoms": 0.312, "formation_energy_eV_per_atom": -0.967, "structure_is_from": "the Materials Project"}, {"formula": "RbFeSe2", "space_group": "C2/c", "share_of_atoms": 0.25, "formation_energy_eV_per_atom": -0.933, "structure_is_from": "the Materials Project"}], "energy_above_that_mixture_meV_per_atom": 67}, "notes_on_the_results": {"notes": ["The crystal's relaxation began in space group Imm2 with 8 atoms in the primitive cell, and didn't keep that symmetry."], "on_the_method": {"known_error": "On compounds with a large volume per atom in our tests, it missed measured formation enthalpies by 0.06 eV per atom and volumes by 1.7% on average. Its competing phases and elements may have used any of our builds. Put on one zero, their energies agreed within 0.13 meV per atom in nine of ten, but about one magnetic run in fifty ended in another state."}}, "run_times": {"relaxation_and_ground_state": ["The learned potential PET-OMat, first guess at the structure, which DFT may not use (8 atoms): 8 s on 4 vCPUs (Intel Xeon).", "r²SCAN+rVV10 single point, 6 runs (8 atoms): from 18 s (120 k-points, light settings) to 32 s (120 k-points, spin-polarised, light settings) on 4 vCPUs (Intel Xeon), summing to 2.5 min.", "r²SCAN+rVV10 single point, 15 runs (spin-polarised): from 13 s (16 atoms, 60 k-points, light settings) to 90 s (16 atoms, 200 k-points) on 16 vCPUs (Intel Xeon), summing to 8.1 min.", "r²SCAN+rVV10 relaxation, 10 runs (spin-polarised): from 13 s (16 atoms, 24 k-points, 2 steps) to 2.9 min (16 atoms, 100 k-points, 11 steps) on 16 vCPUs, summing to 12 min.", "r²SCAN+rVV10 single point with band energies, 2 runs (16 atoms, 240 k-points, spin-polarised): 1.7 min (bands at 20 k-points) and 1.8 min (bands at 58 k-points) on 16 vCPUs (Intel Xeon).", "Together these used 6.6 vCPU-hours."]}}